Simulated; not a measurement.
{"property": "core-level binding energies and their shifts (XPS)", "surface": "Ir(111), with a quarter layer of O in fcc hollows (2×2)", "species": "NMe3 (trimethylamine), adsorbed whole. Its N is bonded to 1 Ir of the surface.", "structure_from": "r²SCAN+rVV10 in our DFT code relaxed it, after a search with a learned potential. It's the lowest structure found in which the adsorbate stays whole, and its reactions, which may lead lower, weren't searched for. In that functional it lies at -1.66 eV from the clean slab and the free adsorbate.", "series": ["Core levels after adsorption of ammonia and the methylamines on Ir(111), with a quarter layer of O in fcc hollows (2×2), changing the number of methyl groups", "Core levels after adsorption of NMe3 on metals with adsorbed O, changing the metal, with its usual cover of O"], "slab": "The slab was cut from the bulk crystal, with 4 atomic layers. The lowest 2 are held at the bulk's places. Here its cell has 64 Ir, 4 O, 3 C, N and 9 H in all, on 1.02 nm², which makes 0.98 of the added species per nm².", "definition": "A binding energy is the energy that takes one electron out of that atom's core shell, with the other electrons relaxed and the nuclei held, as in the main line of an X-ray photoelectron spectrum (XPS). It counts from the Fermi level. For a shift from a gas, the clean face's work function is added. A shift is this line less the other, so that a positive one is a higher binding energy. Its initial-state part is the change in the depth of the shell's Kohn–Sham level without a hole, and its final-state part is the rest, which is negative where the hole is better screened. Satellites, multiplets and vibrations are left out.", "method": "Plane-wave PAW DFT in VASP 6.6.1, in r²SCAN, RPBE and PBEsol, all on that one structure, with a cutoff of 450 eV, real-space projectors, Gaussian smearing of 0.15 eV, a shifted 3×3 mesh, and the Coulomb kernel cut off across the vacuum. The PAW files are Ir, O, C, N_GW and H. Each energy is the difference of two self-consistent total energies, with and without the hole (ΔSCF). The hole is spherical and has no spin, and the rest of the core is frozen. The runs have no spin. The electron goes to the Fermi level. Our own classical correction, for a charge and its mirror image with the calculated dipole, takes out the repulsion of the hole's periodic images. Charges are Bader's, from critic2, and count the hole's own. They're only a rough guide to a shift, since a hole makes its atom's basin swell, and the border between two atoms of one element moves easily. So a species' gain of Bader electrons overstates what the hole draws from the slab, most of all where its atom is bonded to the surface. A bond here is a distance within about 0.4 Å of the sum of two covalent radii.", "scale": "The calculation gives only differences, so each functional is made to match one measured line of each element, which no shift depends on: N 1s at 405.52 eV in NH3 gas (as given by Jana and Herbert, 2023); C 1s at 290.84 eV in CH4 gas (as given by Wang and Chong, 2025); Ir 4f7/2 at 60.8 eV from the Fermi level in iridium (as given by the X-Ray Data Booklet).", "known_errors": "Our lab check was on faces of metals, clean and with atoms or small molecules. r²SCAN missed 19 measured shifts of the substrate's own top atoms by 0.07 eV on average, or 20% of their mean size (RPBE by 0.06 eV and PBEsol by 0.06 eV), and by 0.1 at most, and had the right sign in 15 of the 15 of 0.2 eV or more. It missed 34 binding energies by 0.20 eV on average, or 0.05% (RPBE by 0.26 eV and PBEsol by 0.27 eV), and by 0.7 at most. In a change of those from one species or surface to another it missed by 0.29 eV, or 23% of the changes' mean size. That met our own marks. It had no case like this one, with such a species on this sort of substrate, so these values' errors may be larger. On the molecules by which we chose the PAW files, r²SCAN's shifts differed on average from those of all-electron PySCF, whose whole core relaxes, by 0.04 eV for N (1%; 8 molecules; 0.02 eV in the final-state part alone) and 0.05 eV for C (1%; 10 molecules; 0.03 eV in the final-state part alone). No all-electron calculation has tested the frozen core of Ir. In tests on Al, Cu or Ru, a line moved by 0.02 eV on average and 0.07 at most with the holes twice as far apart, at the same coverage (6 holes, in PBEsol); by 0.01 eV on average and 0.02 at most with a finer k-mesh (6 holes, in PBEsol); by 0.04 eV on average and 0.14 at most with a cutoff of 600 eV and exact projectors (6 holes, in r²SCAN). At the top of a tall species the holes' distance moved one by 0.11 eV. No thicker slab of a metal was tested. No shift of a surface species from a free molecule was checked against measurements, and such a one also has the error of the face's vacuum level. The lines are for this coverage, and include the field of the species in the other cells. In three PBEsol tests outside metals, a quarter of the coverage moved a line by 0.14 to 0.37 eV, or 14 to 27% of the species' change to the vacuum level. A line also depends on its structure: bonds 0.02 Å shorter moved one molecule's Hf 4f by 0.22 eV.", "substrate": {"about": "Its own lines are of a hole in a supercell of 64 atoms of the bulk crystal, at the slab's calculated lattice. The scales' crystals have lattices of their own, so even a pure metal's line can differ a little from the one that sets its scale.", "binding_energy_eV": {"Ir 4f7/2": {"r²SCAN": 60.81, "RPBE": 60.81, "PBEsol": 60.81}}, "clean_face's_work_function_eV": {"r²SCAN": 5.71, "RPBE": 5.47, "PBEsol": 5.73}, "work_function_with_the_species_in_r²SCAN_eV": 4.51}, "lines": [{"line": "N 1s", "atom": "N1", "which_is": "N in NMe3, bonded to 3 C, and to Ir of the surface", "atoms_like_it_with_itself": 1, "bond_lengths_ang": {"C": [1.49, 1.49, 1.49], "surface Ir": [2.29]}, "height_over_the_clean_face's_outermost_heavy_atom_ang": 1.2, "binding_energy_eV": {"r²SCAN": 399.74, "RPBE": 399.85, "PBEsol": 399.94}, "shifts": [{"from": "free NMe3's N bonded to 3 C", "eV": {"r²SCAN": 0.7, "RPBE": 0.58, "PBEsol": 0.76}, "initial-state_part_in_r²SCAN_eV": 3.63, "final-state_part_in_r²SCAN_eV": -2.93}], "in_r²SCAN": {"bader_charge_without_and_with_the_hole_e": [-1.05, -1.09], "species'_gain_of_bader_electrons_with_the_hole": 0.41, "correction_for_the_hole's_images_already_included_eV": -0.07}}, {"line": "C 1s", "atom": "C2", "which_is": "C in NMe3, bonded to 3 H and N", "atoms_like_it_with_itself": 3, "bond_lengths_ang": {"H": [1.09, 1.09, 1.1], "N": [1.49]}, "height_over_the_clean_face's_outermost_heavy_atom_ang": 1.8, "binding_energy_eV": {"r²SCAN": 285.05, "RPBE": 285.13, "PBEsol": 285.04}, "shifts": [{"from": "free NMe3's C bonded to 3 H and N", "eV": {"r²SCAN": -0.51, "RPBE": -0.62, "PBEsol": -0.5}, "initial-state_part_in_r²SCAN_eV": 1.68, "final-state_part_in_r²SCAN_eV": -2.19}], "in_r²SCAN": {"bader_charge_without_and_with_the_hole_e": [0.27, -0.82], "species'_gain_of_bader_electrons_with_the_hole": 0.33, "correction_for_the_hole's_images_already_included_eV": -0.1}}, {"line": "Ir 4f7/2", "atom": "Ir3", "which_is": "surface Ir bonded to 9 Ir, and to N of the species", "atoms_like_it_with_itself": 1, "bond_lengths_ang": {"Ir": "2.72 to 2.82", "species N": [2.29]}, "height_over_the_clean_face's_outermost_heavy_atom_ang": -1.1, "binding_energy_eV": {"r²SCAN": 60.39, "RPBE": 60.38, "PBEsol": 60.41}, "shifts": [{"from": "the substrate's own line", "eV": {"r²SCAN": -0.42, "RPBE": -0.43, "PBEsol": -0.4}, "initial-state_part_in_r²SCAN_eV": -0.51, "final-state_part_in_r²SCAN_eV": 0.09}], "in_r²SCAN": {"bader_charge_without_and_with_the_hole_e": [0.11, -0.06], "correction_for_the_hole's_images_already_included_eV": 0.0}}], "agreement_of_the_functionals": {"shifts_whose_sign_they_agree_on": 3, "shifts_whose_sign_they_disagree_on": 0, "their_mean_span": "0.11 eV, or 20% of the shifts' mean size"}, "clean_face's_top_atoms'_binding_energies_in_r²SCAN_eV": ["Ir bonded to O and 9 Ir, 1.2 Å deep: 60.71", "Ir bonded to 9 Ir, 1.3 Å deep: 60.08", "Ir bonded to 12 Ir, 3.4 Å deep: 60.88"], "structure": {"about": "In Å, with z along the outward normal. The atoms with lines are numbered, and the rest of the species and the slab's nearest atoms follow.", "cell_ang": [[10.844, 0.0, 0.0], [-5.422, 9.391, 0.0], [0.0, 0.0, 21.0]], "atoms": ["N1 0.00 0.00 0.00", "C2 -1.20 -0.68 0.56", "Ir3 0.00 0.00 -2.29", "C 1.19 -0.70 0.56", "C 0.01 1.38 0.56", "H 1.19 -1.73 0.23", "H 2.10 -0.20 0.24", "H 1.12 -0.66 1.65", "H -2.10 -0.17 0.24", "H -1.13 -0.64 1.66", "H -1.22 -1.72 0.24", "H 0.90 1.90 0.24", "H 0.01 1.30 1.66", "H -0.88 1.91 0.24", "O 2.73 1.58 -1.22", "O -2.73 1.57 -1.22", "O 0.00 -3.15 -1.22", "Ir 1.31 2.38 -2.45", "Ir 2.72 -0.06 -2.45", "Ir -1.41 -2.32 -2.45", "Ir 1.41 -2.33 -2.45", "Ir -2.72 -0.07 -2.44", "Ir -1.30 2.39 -2.44", "Ir 1.35 0.77 -4.65", "Ir 0.00 -1.55 -4.65", "Ir -1.34 0.77 -4.65"]}, "run_times": ["the ground state of a slab in VASP, in PBEsol and then RPBE and then r²SCAN (81 atoms): 2,096 s on 16 vCPUs (AMD EPYC).", "a core hole of a slab in VASP, in PBEsol and then RPBE and then r²SCAN, 3 runs (81 atoms): 2,435 to 3,574 s each on 16 vCPUs (AMD EPYC, Intel Xeon)."]}